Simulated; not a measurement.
{"formula": "Ta6W5Mn", "space_group": "Immm", "property": "electric field gradients and quadrupole couplings", "method": {"name": "r²SCAN", "program": "dft", "known_error": "In our tests on 74 crystals, none a known magnet or with a U, 83 quadrupole couplings lay typically 10% from the measured ones, but small ones can be far off, and in four salts with nearly degenerate d orbitals Fe's Mössbauer splittings were mostly 1.6 to 3 times too large."}, "notes": ["The gradients are for atoms at rest. Vzz is the tensor's principal value of largest size. A coupling is the size of eQVzz/h, for the isotope's tabulated quadrupole moment Q (Stone, IAEA, INDC(NDS)-0833, 2021). A site's number counts its element's sites in the structure's order.", "Spin–orbit coupling is left out, which can move the gradients at and beside Ta and W. In our tests it moved some heavy elements' by next to nothing, and Bi's in Bi₂Se₃ by over half.", "We haven't compared a gradient at W1 and W3 with measurement, so the known error doesn't cover it.", "The gradients are those of the magnetic state, whose order, uneven filling of the orbitals or slight distortion can give a site a gradient or an asymmetry that the structure's symmetry forbids. Where it makes a site's atoms differ, the largest is given. An NQR line leaves out the hyperfine field of that order, which would split it.", "The remaining notes are on the crystal's structure and ground state.", "r²SCAN can give a metal moments that are too large, or that the real one lacks, and can choose the wrong order."], "caution": "Some of these results are doubtful; see the notes after them.", "values": {"sites": {"Ta1": {"Vzz_1e21_V_per_m2": 6.41, "asymmetry": 0.52, "isotope": "181Ta", "quadrupole_coupling_size_MHz": 491, "highest_NQR_line_MHz": 102}, "Ta2": {"Vzz_1e21_V_per_m2": 5.44, "asymmetry": 0.31, "isotope": "181Ta", "quadrupole_coupling_size_MHz": 417, "highest_NQR_line_MHz": 88.4}, "W1": {"Vzz_1e21_V_per_m2": 14.9, "asymmetry": 0.23}, "W2": {"Vzz_1e21_V_per_m2": null}, "W3": {"Vzz_1e21_V_per_m2": -7.94, "asymmetry": 0.27}, "Mn": {"Vzz_1e21_V_per_m2": 0.29, "asymmetry": 0.37, "Vzz_axis": "at 51° to its shortest bond (to Ta)", "isotope": "55Mn", "quadrupole_coupling_size_MHz": 2.3, "highest_NQR_line_MHz": 0.673}}}, "structure": {"cell": {"a": 4.543, "b": 6.425, "c": 13.656}, "sites": [["Ta", "4g", 0, 0.2477, 0], ["Ta", "8l", 0, 0.251, 0.3329], ["W", "2b", 0, 0.5, 0.5], ["W", "4i", 0, 0, 0.1668], ["W", "4j", 0.5, 0, 0.3362], ["Mn", "2c", 0.5, 0.5, 0]], "relaxed_in": "r²SCAN", "starting_structure": "a calculated one from the Alexandria database"}, "ground_state": {"method": "r²SCAN", "program": "dft", "energy_above_hull_meV_per_atom": 39, "magnetic_order": "antiferromagnetic"}, "notes_on_the_results": {"notes": ["In 10²¹ V/m², Vzz comes out as −1.64 (asymmetry 0.55) at W2. That isn't given as a value, since it changes much with the k-points.", "At Mn, a coarser mesh of k-points changes the gradient by 18%.", "By Löwdin's projections, Mn's d orbitals hold 5.67 electrons, and dxy + dx²−y² − (dxz + dyz)/2 − dz² is +0.03, with z along the axis of Vzz. These counts move charge from anions to cations, so they compare only between sites with like neighbours, and to about 0.03 electron. A positive imbalance makes Vzz more positive, but uneven p orbitals, which aren't counted, often outweigh it.", "At Ta1, Ta2, W1 and W3, a coarser mesh of k-points may change the gradient by up to a quarter, or by 0.04 × 10²¹ V/m² where it is small."]}, "run_times": {"this_property": ["r²SCAN single point with electric field gradients, 2 runs (24 atoms, spin-polarised): 84 s (240 k-points) and 2.6 min (480 k-points) on 16 vCPUs (AMD EPYC).", "r²SCAN single point (24 atoms, 240 k-points, spin-polarised): 90 s on 16 vCPUs (AMD EPYC).", "Together these used 88 vCPU-minutes."]}}